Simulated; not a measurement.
{"formula": "Na2CeO3", "space_group": "C2/m", "property": "band gap", "method": {"name": "HSE06, without phonons or spin–orbit coupling, but for the values that name the coupling", "program": "dft", "known_error": "In our three tests on gaps that end in an empty f level, HSE06 without spin–orbit coupling lay 0 to 1.1 eV above the measured optical gap."}, "notes": ["Coordinates of k are in the reciprocal axes of the conventional cell."], "structure": {"cell": {"a": 6.02, "b": 10.38, "c": 5.835, "beta": 110.5}, "sites": [["Na", "2a", 0, 0, 0], ["Na", "2d", 0, 0.5, 0.5], ["Na", "4g", 0, 0.3426, 0], ["Ce", "4h", 0, 0.1674, 0.5], ["O", "4i", 0.2128, 0, 0.7231], ["O", "8j", 0.2444, 0.1813, 0.2825]], "relaxed_in": "r²SCAN", "starting_structure": "a calculated one from the Alexandria database"}, "values": {"band_gap_eV": 4.34, "gap_type": "direct", "valence_top_at": "zone-boundary point k = (0, 0, 0.5)", "conduction_bottom_at": "zone-boundary point k = (0, 0, 0.5)", "least_direct_gap_eV": 4.34, "band_gap_with_spin_orbit_eV": 4.26}, "ground_state": {"method": "r²SCAN", "program": "dft", "energy_above_hull_meV_per_atom": 0, "band_gap_eV": 2.63, "magnetic_order": "none"}, "notes_on_the_results": {"notes": ["The gap with spin–orbit coupling is HSE06's, less the 0.08 eV that the coupling takes from the gap in r²SCAN on this structure."]}, "run_times": {"this_property": ["HSE06 single point with band energies (12 atoms, 4×4×4 k-mesh, bands at 2 k-points): 31 s on 16 vCPUs (AMD EPYC).", "r²SCAN+SOC single point with band energies (12 atoms, 4×4×4 k-mesh, with a search for the band edges over many further k-points): 8 s on 16 vCPUs (AMD EPYC).", "Together these used 10 vCPU-minutes.", "Of these, the runs added for a study of the band edges with spin–orbit coupling (methods run: r²SCAN+SOC) used 2.1 vCPU-minutes.", "A calculation may also rest on runs that weren't added for it."]}}